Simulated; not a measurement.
{"title": "A matched pair for the selective deposition of SiO₂: SiH₂(NEt₂)₂, with aniline as the inhibitor, on W(110) and on Si₃N₄", "precursor": "SiH₂(NEt₂)₂ [bis(diethylamino)silane]", "inhibitor": "aniline", "co-reactant": "H₂O [water]", "series": ["Selective deposition: each precursor, after aniline, on two surfaces. The first is bare W(110), and the second is amorphous Si₃N₄ with 4.3 NH₂ and 4.3 NH per nm²"], "method": "Plane-wave PAW DFT, on periodic slabs. Learned potentials quenched any glass and proposed the poses and paths, and r²SCAN+rVV10 refined the lowest, so it gives the structures, bond lengths and charges. The other functionals' energies are single points on those structures, with hybrids only where the slab has a gap. A lower pose or path may exist, and only a few sorts of first reaction were searched. On a layer those were up to three sorts at what is left of the surface, and one attack on the inhibitor.", "known_errors": "Such calculations failed our test of whether they predict a measured selectivity. A kinetic rule, which we fixed beforehand, turned their energies into a call of growth on one surface, on the other, or with no selectivity. It was right for 22 of 50 published cases (44%), where always saying “no selectivity” is right for 25. Of the 25 selective cases it got 6 and had 3 backwards, and it called 9 of the other 25 selective. Where all the functionals agreed it was right for 19 of 38. On 24 further cases it got 11, as does that same guess. This tests the slabs, the energies and that rule together, and says nothing of any one energy's accuracy. The simpler comparisons of rates that are given here weren't tested themselves, and neither they nor the methods' agreement should be read as a forecast of whether or where a film grows. Each surface is one small, ideal patch, which is taken to stay as it is. A rate is that of the most reactive site that was found, however scarce, so a face with few such sites can seem as reactive as one with many. Steps, grain boundaries, dirt, later reactions, the precursor's decomposition in the gas and the growth of nuclei are left out, so a ratio of first steps' rates isn't a film's selectivity. This method's transition states missed our check against measurements: r²SCAN+rVV10 put 18 of 19, mostly of small molecules on silicon and metals, lower against the gas than experiments do, and was off by 0.38 eV on average (76% of their mean size, or 3.7 decades in a rate at 250 °C), and rev-vdW-DF2 by 0.30 eV (59%). A second check judged r²SCAN+rVV10's mean errors by pass marks that we fixed beforehand. Its measurements are mostly of small molecules, and its desorptions mostly of weakly bound ones, near 200 K. The 55 free-energy barriers to desorption from metals were 22% off, mostly too high, which passes, but is no better than guessing one value for all (rev-vdW-DF2 was 30% off, mostly too low, and misses). Without Au and Ag r²SCAN+rVV10's error is 32%, which would miss. The 31 on bare oxides and graphite were 18% off, which passes (rev-vdW-DF2 was 29% off, and misses). The 20 prefactors of desorption were 1.5 decades off, mostly too high, which only just passes, but is no better than guessing one value for all. The 16 free-energy barriers to a first reaction on metals were 26% off, mostly too low, which misses (rev-vdW-DF2 was 26% off, mostly too low, and misses). The 14 free-energy barriers to a layer's decomposition on metals were 51% off, mostly too high, which misses, and is no better than guessing one value for all (rev-vdW-DF2 was 50% off, and misses). The worst was four times too high, in a perfect layer that left its fragments no free site, and 3 more layers gave no value. The 10 chances that a precursor reacts at a collision were 4.2 decades off, too high in 8, which misses, and is no better than guessing one value for all (rev-vdW-DF2 was 4.0 decades off, too high in 8, and misses). About half of those references are our estimates from the dose that saturates a face, whereas the calculation is for its best site. The 12 chances that H₂ or CH₄ reacts at a collision with a metal were 1.6 decades off, too high in 12, which passes (rev-vdW-DF2 was 1.0 decades off, too high in 10, and passes). The 43 full layers' densities were 27% off, which misses. On metals the outcome was right for 42 of 43 molecules that react on heating, and 18 of 27 that leave whole, which misses. Another 5 of its slowest cases hadn't ended. No rate was checked for a precursor of Mo, Ru or Hf, on a native oxide, or for any precursor on a layer. The Si₃N₄ slab isn't in its lowest form. The values here count from the slab as it was prepared, unless they say otherwise.", "definitions": "Energies are electronic ones, in eV, with no zero-point term. A binding energy, a top and a reaction energy count from the surface and the molecule apart, and are negative where they lie lower. A reaction's top is its highest saddle, or what stands in for one, and its products may lie higher still. Its barrier is that top above the whole molecule's bound state, as it's given. No barrier was searched between that state and the gas or a path's start, so the desorption barrier is taken as the binding's size. A reaction's values are those of the site where its path was followed, and its product may lie lower at another. A table of the fastest reaction's rates takes each method's own fastest at each temperature. But on a layer each reaction's way in from the gas was followed too, and gives the top where it's the harder step. A layer's loss counts from the intact layer, with any co-reactant apart. It's that of one of the better-held molecules, so a weaker one may go sooner, and the last ones later. A method that has no value for it is given r²SCAN+rVV10's in the fates. Those and the uptakes are a freshly dosed layer's, before any co-reactant. A star marks what is bound to the surface, and ·H a molecule or ligand that has taken up a hydrogen.", "rates": {"about": "Rates are by transition-state theory, from each named method's energies on r²SCAN+rVV10's structures, with a value for each temperature. The spread is the range of the methods' logarithms. rev-vdW-DF2 and optB88-vdW are close kin, so their agreement shows little. Gases are ideal, with their translation, rigid rotation, symmetry number and spin. Calculated vibrations are r²SCAN+rVV10's harmonic ones, of the whole molecule and of the surface's light atoms that it engages. A small imaginary one counts as real, and any under 50 cm⁻¹ is raised to that. Estimated vibrations come from a rule of ours, which turns a gas's rigid motions into soft vibrations and is fitted to calculated ones, so their prefactors are only typical ones. On 919 calculated states, most of them outside that fit, it misses the free energy's thermal part by 12% on average (about 13-fold in a rate at 280 °C), and by far more with bulky ligands, so it's shifted to match a like calculated state where there is one. For a bulky precursor that is bonded or reacting on an insulator's layer, that shift instead comes from fits of ours to how tightly its structure is held, made on about 4,000 calculated states. With each face left out in turn, they miss those states' thermal part by 5% on average (about threefold in a rate at 250 °C). They're less sure in the most crowded states, and at a top that is no saddle. On a conductor's layer the same fits are used, and are less sure, since they were made on insulators. They're corrected there by half of their mean miss on the clean face, for that precursor or else for others. Every site is taken to cover 0.2 nm², to match the calculated one, to ignore its neighbours and to trap each molecule that strikes it while it's empty. Desorption follows from that by detailed balance. “At once” marks a constant over kT/h, about 10¹³ s⁻¹, where this theory fails and no spread is given. A reaction's rate is how fast an unreacted site is converted for good, if that were its only reaction. A product can fall back until its by-product leaves, or until a further step uses it up, which is assumed to take a second. Only the time that a site spends unreacted is counted, so a rate can exceed that step's. A layer's group that leaves as a molecule counts as lost only once it's in the gas. An H atom that splits off an arriving molecule on a metal is assumed not to return. The rate includes the wait for a molecule, so it can't exceed the collisions, and methods that all reach that limit may still differ on the barrier. Tunnelling, other conformers and a weakly bound molecule's free gliding are left out, so the spread isn't the whole error. These are single steps on an ideal face, and not rates of growth.", "celsius": [150, 250, 350], "pressures_Pa": {"precursor": 10, "inhibitor": 100, "co-reactant": 100}}, "surfaces": {"W(110)": {"is": "bare W(110)", "work_function_eV": {"r²SCAN+rVV10": 4.99}}, "Si₃N₄": {"is": "amorphous Si₃N₄ with 4.3 NH₂ and 4.3 NH per nm²", "note": "This is one patch of 1.2 nm² of one glass, whose sites differ from each other and from other patches'. Its top has tetrahedra that share an edge, which may be unusually reactive.", "slab's_band_edges_from_the_vacuum_eV": {"r²SCAN+rVV10": {"highest_filled": -4.53, "lowest_empty": -0.76}, "HSE06-D3(BJ)": {"highest_filled": -5.15, "lowest_empty": -0.75}}}}, "precursor_on_the_clean_surfaces": {"W(110)": {"cell": "1.13 nm², 64 atoms before the gas, 3×3 k-points and 510 eV", "doubts": ["Some of these results are doubtful; see the notes after them."], "whole_molecule": {"held_by": "3 bonds between its Si and the face's W, 2 bonds between its H and the face's W and 1 bond between its N and the face's W", "shortest_distances_Å": {"its Si to the face's W": 2.54, "its H to the face's W": 1.81, "its N to the face's W": 2.34}, "its_most_stretched_bond": "Si–H, by 14%", "bader_charge_of_the_bound_molecule_e": -0.63, "binding_energy_eV": {"r²SCAN+rVV10": -4.07, "rev-vdW-DF2": -3.5, "optB88-vdW": -3.4, "spread": "0.67 eV (16%)"}, "vibrations": "calculated", "desorption": {"log10_prefactor_per_second_at_250_C": 20.8, "log10_rate_constant_per_second": {"r²SCAN+rVV10": [-27.4, -18.1, -11.9], "rev-vdW-DF2": [-20.7, -12.7, -7.4], "optB88-vdW": [-19.5, -11.8, -6.6], "spread": [7.9, 6.3, 5.3]}}}, "fastest_reaction_by_r²SCAN+rVV10_at_250_C": {"equation": "SiH₂(NEt₂)₂ → SiH(NEt₂)₂* + H*", "doubts": ["Some of these results are doubtful; see the notes after them."], "sort": "scission of its Si–H bond", "lengths_at_its_top_Å": {"Si–H, parting": 2.05}, "bader_charge_of_the_gas's_atoms_at_its_end_e": -0.93, "reaction_energy_eV": {"r²SCAN+rVV10": -4.32, "rev-vdW-DF2": -3.73, "optB88-vdW": -3.62, "spread": "0.70 eV (16%)"}, "vibrations": "calculated", "log10_prefactor_per_second_at_250_C": 13.4, "notes_on_the_results": {"doubts": ["By r²SCAN+rVV10 at 250 °C its H could return within a second, so its rate holds only if that H is carried off."]}}, "other_reactions": [{"equation": "SiH₂(NEt₂)₂ → SiH₂(NEt₂)* + NEt₂*", "doubts": ["Some of these results are doubtful; see the notes after them."], "r²SCAN+rVV10": {"reaction_energy_eV": -3.79}, "notes_on_the_results": {"doubts": ["At 250 °C its product mostly falls back.", "On its path the molecule comes near its periodic image, so the values include that contact."]}}], "notes_on_the_results": {"doubts": ["The bound molecule comes within 2.5 Å of its periodic image, so its energy includes that contact."]}}, "Si₃N₄": {"cell": "2.33 nm², 210 atoms before the gas, 1×1 k-points and 510 eV", "whole_molecule": {"held_by": "1 hydrogen bond between its N and the face's H", "shortest_distances_Å": {"its N to the face's H": 2.17}, "bader_charge_of_the_bound_molecule_e": 0.0, "binding_energy_eV": {"r²SCAN+rVV10": -0.91, "rev-vdW-DF2": -0.81, "optB88-vdW": -1.12, "HSE06-D3(BJ)": -1.01, "ωB97M-V": -1.02, "spread": "0.31 eV (34%)"}, "vibrations": "calculated", "desorption": {"log10_prefactor_per_second_at_250_C": 18.9, "log10_rate_constant_per_second": {"r²SCAN+rVV10": [9.3, 11.2, 12.4], "rev-vdW-DF2": [10.6, 12.2, "at once"], "optB88-vdW": [6.8, 9.1, 10.7], "HSE06-D3(BJ)": [8.1, 10.2, 11.6], "ωB97M-V": [8.0, 10.1, 11.5], "spread": [3.8, 3.1, null]}}}, "fastest_reaction_by_r²SCAN+rVV10_at_250_C": {"equation": "N–H* + SiH₂(NEt₂)₂ → N–SiH₂(NEt₂)* + HNEt₂", "sort": "exchange of its NEt₂ with the face's N–H", "lengths_at_its_top_Å": {"N–H, parting": 1.31, "H–N, forming": 1.34, "Si–N, forming": 1.91}, "reaction_energy_with_the_by_product_in_the_gas_eV": {"r²SCAN+rVV10": -0.56, "rev-vdW-DF2": -0.51, "optB88-vdW": -0.61, "HSE06-D3(BJ)": -0.7, "ωB97M-V": -0.61, "spread": "0.19 eV (34%)"}, "desorption_barrier_of_the_by_product_eV": {"r²SCAN+rVV10": 0.33, "rev-vdW-DF2": 0.3, "optB88-vdW": 0.44, "HSE06-D3(BJ)": 0.39, "ωB97M-V": 0.36, "spread": "0.14 eV (42%)"}, "vibrations": "calculated", "log10_prefactor_per_second_at_250_C": 11.5}, "other_reactions": [{"equation": "N–H* + SiH₂(NEt₂)₂ → N–SiH(NEt₂)₂* + H₂", "r²SCAN+rVV10": {"reaction_energy_with_the_by_product_in_the_gas_eV": -0.86, "the_same_with_the_product_settled_to_a_lower_form_which_the_rates_do_not_use_eV": -1.39}}]}}, "inhibitor_on_the_clean_surfaces": {"W(110)": {"cell": "1.13 nm², 64 atoms before the gas, 3×3 k-points and 510 eV", "whole_molecule": {"held_by": "10 bonds between its C and the face's W and 1 bond between its N and the face's W", "shortest_distances_Å": {"its C to the face's W": 2.19, "its N to the face's W": 2.28}, "its_most_stretched_bond": "C–C, by 6%", "bader_charge_of_the_bound_molecule_e": -1.12, "binding_energy_eV": {"r²SCAN+rVV10": -3.68, "rev-vdW-DF2": -3.2, "optB88-vdW": -2.91, "spread": "0.77 eV (21%)"}, "vibrations": "calculated", "desorption": {"log10_prefactor_per_second_at_250_C": 19.5, "log10_rate_constant_per_second": {"r²SCAN+rVV10": [-24.6, -16.1, -10.4], "rev-vdW-DF2": [-18.8, -11.5, -6.5], "optB88-vdW": [-15.3, -8.7, -4.2], "spread": [9.3, 7.4, 6.2]}}}, "fastest_reaction_by_r²SCAN+rVV10_at_250_C": {"equation": "aniline → NHPh* + H*, by N–H scission", "doubts": ["Some of these results are doubtful; see the notes after them."], "sort": "scission of its N–H bond", "lengths_at_its_top_Å": {"N–H, parting": 1.38}, "bader_charge_of_the_gas's_atoms_at_its_end_e": -1.82, "vibrations": "calculated", "log10_prefactor_per_second_at_250_C": 13.5, "notes_on_the_results": {"doubts": ["By r²SCAN+rVV10 at 250 °C its H could return within a second, so its rate holds only if that H is carried off.", "Its reaction energy is that of a lower form of the product, to which no way was calculated."]}}, "other_reactions": [{"equation": "aniline → C₆H₆N* + H*, by C–H scission"}]}, "Si₃N₄": {"cell": "1.16 nm², 105 atoms before the gas, 1×1 k-points and 510 eV", "whole_molecule": {"held_by": "1 hydrogen bond between its H and the face's N", "shortest_distances_Å": {"its H to the face's N": 2.11}, "bader_charge_of_the_bound_molecule_e": -0.02, "binding_energy_eV": {"r²SCAN+rVV10": -0.89, "rev-vdW-DF2": -0.82, "optB88-vdW": -0.97, "HSE06-D3(BJ)": -0.98, "ωB97M-V": -0.91, "spread": "0.16 eV (18%)"}, "vibrations": "calculated", "desorption": {"log10_prefactor_per_second_at_250_C": 17.1, "log10_rate_constant_per_second": {"r²SCAN+rVV10": [7.8, 9.6, 10.8], "rev-vdW-DF2": [8.7, 10.3, 11.4], "optB88-vdW": [6.8, 8.8, 10.1], "HSE06-D3(BJ)": [6.8, 8.8, 10.1], "ωB97M-V": [7.6, 9.4, 10.7], "spread": [1.9, 1.5, 1.3]}}}, "fastest_reaction_by_r²SCAN+rVV10_at_250_C": {"equation": "aniline → NHPh* + H*, by N–H scission, opening one of the face's Si–N bonds", "sort": "scission of its N–H bond", "lengths_at_its_top_Å": {"N–H, parting": 1.36, "N–Si, parting": 1.89, "H–N, forming": 1.26, "N–Si, forming": 2.05}, "bader_charge_of_the_gas's_atoms_at_its_end_e": -0.46, "vibrations": "calculated", "log10_prefactor_per_second_at_250_C": 11.9}, "other_reactions": [{"equation": "NH₂* + aniline → NHPh* + NH₃", "r²SCAN+rVV10": {"reaction_energy_with_the_by_product_in_the_gas_eV": -0.27}}]}}, "inhibitor_layers": {"W(110)": {"form": "a layer of C₆H₆N from aniline, held by N–W and C–W bonds (aniline → C₆H₆N* + ½ H₂)", "molecules_in_the_cell": 4, "molecules_per_nm2": 2.7, "height_Å": 3.5, "bonds_to_the_face": {"N–W": {"for_each_molecule": 2.0, "mean_Å": 2.21}, "C–W": {"for_each_molecule": 6.0, "mean_Å": 2.4}}, "share_of_the_face_hidden_from_above": 0.9, "widest_opening_from_above_Å": 1.9, "widest_opening_with_one_missing_Å": 4.2, "energy_of_adding_the_first_eV": {"r²SCAN+rVV10": -3.16, "rev-vdW-DF2": -2.84, "optB88-vdW": -2.62, "spread": "0.54 eV (17%)"}, "loss_by_H₂O": {"equation": "C₆H₆N* + H₂O → aniline + OH*", "doubts": ["Some of these results are doubtful; see the notes after them."], "note": "In r²SCAN+rVV10 its top is crossed far faster than this, and the rate is set by the escape of what leaves.", "vibrations": "calculated", "notes_on_the_results": {"doubts": ["The layer is crowded, in that its weakest molecule gains 1.6 eV less than a lone one in r²SCAN+rVV10. Any one molecule's loss can relieve that, so a fast loss may only thin the layer."]}}}, "Si₃N₄": {"no_layer": "No layer was built, since by r²SCAN+rVV10 the whole molecule leaves within a second even at 100 °C, and no reaction that was found would leave a lasting product within an hour at 1 kPa and up to 400 °C."}}, "precursor_on_a_full_layer": {"W(110)": {"cell": "1.48 nm², with 136 atoms in the slab and its layer, 2×2 k-points and a cutoff of 510 eV", "whole_molecule": {"held_by": "no bond or hydrogen bond, going by distances", "shortest_distances_Å": {"its Si to an inhibitor's H": 2.86}, "height_of_its_Si_above_the_undisturbed_layer's_highest_heavy_atom_Å": 0.3, "bader_charge_of_the_bound_molecule_e": 0.0, "binding_energy_eV": {"r²SCAN+rVV10": -0.87, "rev-vdW-DF2": -0.76, "optB88-vdW": -1.03, "spread": "0.27 eV (31%)"}, "vibrations": "estimated", "desorption": {"log10_prefactor_per_second_at_250_C": 18.9, "log10_rate_constant_per_second": {"r²SCAN+rVV10": [9.8, 11.6, 12.7], "rev-vdW-DF2": [11.1, 12.6, "at once"], "optB88-vdW": [8.0, 10.1, 11.5], "spread": [3.1, 2.5, null]}}}, "other_reactions": [{"equation": "SiH₂(NEt₂)₂ → SiH₂(NEt₂)* + NEt₂*", "doubts": ["Some of these results are doubtful; see the notes after them."], "r²SCAN+rVV10": {"reaction_energy_eV": 0.86}, "notes_on_the_results": {"doubts": ["At 250 °C its product mostly falls back.", "The search moved inhibitors by up to 2.2 Å across the face, and the energies include that. No barrier to those moves was calculated, so the layer may block more than this shows."]}}, {"equation": "[C₆H₅N]H* + SiH₂(NEt₂)₂ → [C₆H₅N]SiH₂(NEt₂)* + HNEt₂, where the inhibitor's group is in square brackets", "doubts": ["Some of these results are doubtful; see the notes after them."], "r²SCAN+rVV10": {"reaction_energy_with_the_by_product_in_the_gas_eV": 0.53}, "notes_on_the_results": {"doubts": ["Its saddle wasn't followed down to the reactants and the products."]}}]}}, "precursor_on_a_layer_with_one_molecule_missing": {"W(110)": {"cell": "1.48 nm², with 123 atoms in the slab and its layer, 2×2 k-points and a cutoff of 510 eV", "not_searched": ["No further reaction was searched, since in the learned potential the precursor reacts freely with the face itself."], "whole_molecule": {"held_by": "bonding of its Si to the face's W, bonding of its H to the face's W and bonding of its N to the face's W", "shortest_distances_Å": {"its H to the face's W": 1.82, "its Si to the face's W": 2.55}, "height_of_its_Si_above_the_undisturbed_layer's_highest_heavy_atom_Å": -0.4, "bader_charge_of_the_bound_molecule_e": -0.71, "binding_energy_eV": {"r²SCAN+rVV10": -2.65, "rev-vdW-DF2": -2.07, "optB88-vdW": -2.01, "spread": "0.64 eV (24%)"}, "vibrations": "estimated", "desorption": {"log10_prefactor_per_second_at_250_C": 22.0, "log10_rate_constant_per_second": {"r²SCAN+rVV10": [-8.5, -2.7, 1.3], "rev-vdW-DF2": [-1.6, 2.9, 6.0], "optB88-vdW": [-0.9, 3.5, 6.4], "spread": [7.6, 6.2, 5.1]}}}, "fastest_reaction_by_r²SCAN+rVV10_at_250_C": {"equation": "SiH₂(NEt₂)₂ → SiH(NEt₂)₂* + H*", "doubts": ["Some of these results are doubtful; see the notes after them."], "sort": "scission of its Si–H bond", "lengths_at_its_top_Å": {"Si–H, parting": 2.1}, "reaction_energy_eV": {"r²SCAN+rVV10": -2.73, "rev-vdW-DF2": -2.17, "optB88-vdW": -2.12, "spread": "0.61 eV (22%)"}, "vibrations": "estimated", "notes_on_the_results": {"doubts": ["By r²SCAN+rVV10 at 250 °C its H could return within a second, so its rate holds only if that H is carried off.", "Its saddle wasn't followed down to the reactants and the products."]}}, "other_reactions": [{"equation": "SiH₂(NEt₂)₂ → its products* (Si–H parted)", "doubts": ["Some of these results are doubtful; see the notes after them."], "r²SCAN+rVV10": {"reaction_energy_eV": -2.27}, "notes_on_the_results": {"doubts": ["No barrier was found.", "At 250 °C its product mostly falls back.", "That nothing hinders its way from the gas is the learned potential's finding alone."]}}]}}, "comparison": {"about": "These are calculated steps on ideal slabs, and no forecast of whether or where a film grows, even where the methods agree. A rule that we built on such steps called 22 of 50 published cases of selective deposition rightly (44%), where always saying “no selectivity” gets 25. What follows comes from the same states as the rates above. The precursor's uptake is how often an empty site gains it for at least a second. Where the bound molecule stays that long, every collision is assumed to count, less any that a calculated saddle before that state turns back. Otherwise it's the collisions times the chance of its likeliest reaction that leaves its central atom there. It has a range where a product can fall back or carry that atom off, or where the whole molecule, if it ignored its neighbours, would fill most sites but leaves within a second, as the further step that uses that state up takes a second or no time. Where r²SCAN+rVV10 has a by-product leave within that second, its calculated exit is the further step, and gives no range. By our own criterion the inhibitor stays where a lone molecule takes the layer's form within 100 s at 100 Pa, and then can't return to the gas within a second. A form that loses an H to a metal, or an acidic one to a bare metallic nitride's N or a metal's adsorbed O (whose hop to the metal is assumed), stays instead unless it's over 0.2 eV uphill in free energy, with that H adsorbed or gone as H₂ at 0.1 Pa, and always where we lack the H's energy. The layer is then taken to be complete, unless heat removes one of its molecules, or takes one over the top of a scission on a metal (other than a β hydrogen's), within a second, which may only thin it, and the precursor then has no rate. Nor has it where a form that wouldn't last crosses such a top, or loses one of two fragments other than H, sooner than it returns to the gas. Otherwise, where no form stays the surface is taken to be clean, though a few molecules may still break there, and where only another form does, whose layer wasn't calculated, the precursor has no rate. A layer is full by our own cut-off on what a further molecule gains, and a missing molecule's site is as it was before the inhibitor came. Further bonds, cross-links and reactions of a molecule's leftover ligands are left out, and only a few sorts of loss were searched. A form that has given off a by-product is assumed not to return, though on a hydroxylated oxide it might, by taking a neighbouring OH's proton.", "the_inhibitor's_fate": {"W(110)": {"note": "These leave out its decomposition, which has no calculated rate.", "r²SCAN+rVV10": ["stays unless it decomposes", "stays unless it decomposes", "stays unless it decomposes"], "rev-vdW-DF2": ["stays unless it decomposes", "stays unless it decomposes", "stays unless it decomposes"], "optB88-vdW": ["stays unless it decomposes", "stays unless it decomposes", "stays unless it decomposes"]}, "Si₃N₄": {"r²SCAN+rVV10": ["reacts too slowly to stay", "reacts too slowly to stay", "reacts too slowly to stay"], "rev-vdW-DF2": ["reacts too slowly to stay", "reacts too slowly to stay", "reacts too slowly to stay"], "optB88-vdW": ["reacts too slowly to stay", "reacts too slowly to stay", "reacts too slowly to stay"], "HSE06-D3(BJ)": ["reacts too slowly to stay", "reacts too slowly to stay", "reacts too slowly to stay"], "ωB97M-V": ["reacts too slowly to stay", "reacts too slowly to stay", "reacts too slowly to stay"]}}, "log10_of_the_precursor's_uptake_on_W(110)_over_that_on_Si₃N₄": {"without the inhibitor": {"r²SCAN+rVV10": [13.0, 11.9, 11.2], "rev-vdW-DF2": [13.5, 12.4, 11.6], "optB88-vdW": [11.4, 10.7, 10.1], "spread": [2.1, 1.7, 1.5]}}, "at_250_C": {"the inhibitor": "By r²SCAN+rVV10, on W(110) the inhibitor stays unless it decomposes, and on Si₃N₄ it reacts too slowly to stay. On W(110) no rate is given for the layer's loss by heat.", "without the inhibitor": "By r²SCAN+rVV10, on W(110) the precursor binds by 4.1 eV and stays, and is assumed to be taken up at every collision, which is an upper limit, as any barrier on its way in is left out. On Si₃N₄ the precursor is taken up by reacting (N–H* + SiH₂(NEt₂)₂ → N–SiH₂(NEt₂)* + HNEt₂), at about 10^-8 s⁻¹. Its calculated uptake is at least tenfold faster on W(110) by all 3 methods."}}, "run_times": {"about": "Measured hours of all the calculations that this pair draws on, most of which other records share. A card is a GPU.", "programs": ["dft", "dft", "PET-MAD-S 1.6.0", "dft-python", "simple-dftd3 1.7"], "r²SCAN+rVV10": {"core_hours": 1452.32}, "rev-vdW-DF2": {"core_hours": 174.15}, "optB88-vdW": {"core_hours": 216.54}, "HSE06-D3(BJ)": {"core_hours": 71.78, "card_hours": 0.05}, "ωB97M-V": {"core_hours": 123.17, "card_hours": 0.1}, "searches, and other runs": {"core_hours": 657.02, "card_hours": 0.27}}}